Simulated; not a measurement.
{"formula": "KNa2Sn2Br7", "space_group": "Imm2", "property": "band gap", "method": {"name": "HSE06, without phonons or spin–orbit coupling, but for the values that name the coupling", "program": "dft", "known_error": "In our tests on 31 oxides and halides of Zn, Cd, Ga, In, Ge, Sn or Sb, HSE06's gap was nearly always narrower than the measured one, by 0.55 eV on average."}, "notes": ["The change that spin–orbit coupling makes to the gap is from HSE06 made self-consistent with it.", "If this is a halide perovskite, its gap with the coupling is far too narrow: in our tests by 0.5 eV with germanium, and in static cubic cells by 1.1 to 2.1 with tin and 1.5 with lead.", "Coordinates of k are in the reciprocal axes of the conventional cell."], "structure": {"cell": {"a": 5.848, "b": 23.083, "c": 5.879}, "sites": [["K", "2a", 0, 0, 0], ["Na", "4d", 0, 0.251, 0.3701], ["Sn", "4d", 0, 0.3763, 0.874], ["Br", "2b", 0, 0.5, 0.8274], ["Br", "4d", 0, 0.12, 0.3634], ["Br", "4d", 0, 0.2471, 0.8707], ["Br", "4d", 0, 0.3811, 0.352]], "relaxed_in": "r²SCAN+rVV10", "starting_structure": "a calculated one from the Alexandria database"}, "values": {"band_gap_eV": 1.52, "gap_type": "direct", "valence_top_at": "zone-boundary point k = (0.5, 0, 0.5)", "conduction_bottom_at": "zone-boundary point k = (0.5, 0, 0.5)", "least_direct_gap_eV": 1.52, "band_gap_with_spin_orbit_eV": 1.32, "least_direct_gap_with_spin_orbit_eV": 1.32}, "ground_state": {"method": "r²SCAN+rVV10", "program": "dft", "energy_above_hull_meV_per_atom": 60, "band_gap_eV": 1.22, "band_gap_with_spin_orbit_eV": 1.03, "magnetic_order": "none"}, "run_times": {"this_property": ["HSE06 single point with band energies (12 atoms, 64 k-points, bands at 2 k-points): 29 s on 32 vCPUs (Intel Xeon).", "HSE06 single point with band energies (12 atoms, 9 k-points, bands at 2 k-points): 14 s on 16 vCPUs (Intel Xeon).", "HSE06+SOC single point with band energies (12 atoms, 9 k-points, bands at 2 k-points): 96 s on 16 vCPUs (Intel Xeon).", "Together these used 45 vCPU-minutes."]}}